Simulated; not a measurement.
{"formula": "TiTa6W5", "space_group": "Immm", "property": "plasma frequency and Fermi velocity", "method": {"name": "r²SCAN", "program": "The DFT code and BoltzTraP2 26.3.1", "known_error": "In our tests on 28 metals, its plasma frequencies missed the measured ones by 13% in the median and were mostly too high, most of all in the magnets Fe and FeSn, at 1.7 and 2.6 times the measured."}, "notes": ["BoltzTraP2 interpolated the bands from 1178 irreducible k-points. The sums over the Fermi surface are at 300 K, without spin–orbit coupling. The plasma frequency is Drude's, unscreened. All electrons are taken to have one mean free path λ, which isn't calculated. Correlations that make electrons heavier are left out."], "structure": {"cell": {"a": 4.56, "b": 6.47, "c": 13.746}, "sites": [["Ti", "2a", 0, 0, 0], ["Ta", "4h", 0, 0.2452, 0.5], ["Ta", "8l", 0, 0.2526, 0.1684], ["W", "2d", 0.5, 0, 0.5], ["W", "4i", 0, 0, 0.3324], ["W", "4j", 0.5, 0, 0.1627]], "relaxed_in": "r²SCAN", "starting_structure": "a calculated one from the Alexandria database"}, "values": {"plasma_frequency_eV": 5.88, "rms_fermi_velocity_1e5_m_per_s": 5.27, "resistivity_times_mean_free_path_1e-16_ohm_m2": 8.12, "lowest_plasma_frequency_eV": 5.45, "highest_plasma_frequency_eV": 6.61, "resistivity_times_mean_free_path_along_best_axis_1e-16_ohm_m2": 6.3, "resistivity_times_mean_free_path_along_worst_axis_1e-16_ohm_m2": 9.91}, "ground_state": {"method": "r²SCAN", "program": "dft", "energy_above_hull_meV_per_atom": 13, "magnetic_order": "none"}, "notes_on_the_results": {"notes": ["The plasma frequency is 6.61 eV along b, 5.51 along c and 5.45 along a, with a root mean square of 5.88. On their own k-mesh, these sums have 0.80 states per eV and atom at the Fermi level.", "The resistivity times λ is 6.30 × 10⁻¹⁶ Ω m² along b, 9.12 along a and 9.91 along c, with a harmonic mean of 8.12."]}, "run_times": {"this_property": ["r²SCAN single point with band energies, 8 runs (12 atoms, 240 k-points): from 12 s (bands at 66 k-points) to 34 s (bands at 589 k-points) on 16 vCPUs (AMD EPYC), summing to 3.1 min.", "BoltzTraP2, band interpolation and Boltzmann transport, 4 runs (12 atoms, 14 bands): from 8 s (66 irreducible k-points) to 18 s (1,178 irreducible k-points) on 4 vCPUs (AMD EPYC), summing to 46 s.", "Together these used 53 vCPU-minutes."]}}